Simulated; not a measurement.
{"formula": "Sr6Ge2ON", "space_group": "Fm-3m", "property": "relaxed structure and formation energy", "method": {"name": "r²SCAN+rVV10", "program": "dft", "known_error": "On compounds with a large volume per atom in our tests, it missed measured formation enthalpies by 0.06 eV per atom and volumes by 1.7% on average. Its competing phases and elements may have used any of our builds. Put on one zero, their energies agreed within 0.13 meV per atom in nine of ten, but about one magnetic run in fifty ended in another state."}, "notes": ["A learned potential took the relaxation's first steps, and DFT finished it. No distortion of lower symmetry was looked for, except any that an order of spins or orbitals brings, so the crystal may be unstable against one.", "The hull is built from a list of measured and predicted phases of these elements, in the same method. Most of those were relaxed by a learned potential and then loosely by DFT, which in a few left the potential's cell as it was.", "The states at the Fermi level are averaged over about 0.1 eV."], "structure": {"cell": {"a": 10.14}, "sites": [["Sr", "24e", 0.2514, 0, 0], ["Ge", "8c", 0.25, 0.25, 0.25], ["O", "4a", 0, 0, 0], ["N", "4b", 0.5, 0.5, 0.5]], "relaxed_in": "r²SCAN+rVV10", "before_relaxation": {"source": "a calculated one from the Alexandria database", "space_group": "Fm-3m", "cell": {"a": 10.264}, "sites": [["Sr", "24e", 0.2518, 0, 0], ["Ge", "8c", 0.25, 0.25, 0.25], ["O", "4a", 0, 0, 0], ["N", "4b", 0.5, 0.5, 0.5]]}}, "values": {"formation_energy_eV_per_atom": -1.183, "energy_above_hull_meV_per_atom": 6, "cohesive_energy_eV_per_atom": 3.93, "band_gap_eV": 0.0, "states_at_fermi_level_per_eV_per_atom": 0.53, "unenhanced_sommerfeld_coefficient_mJ_per_K2_per_mol_of_atoms": 1.26, "density_g_per_cm3": 4.47, "volume_Å3_per_atom": 26.07, "magnetic_order": "none", "dimensions_of_bonding": 3, "is_polar": false, "nearest_neighbours_Å": {"Sr–N": 2.52, "Sr–O": 2.55, "Sr–Ge": 3.59}, "neighbours": {"Sr": "1 N at 2.52 Å, 1 O at 2.55 Å (N–Sr–O 180°), 8 Sr (4 at 3.56 and 4 at 3.61 Å) and 4 Ge at 3.59 Å", "Ge": "12 Sr at 3.59 Å [cuboctahedron]", "O": "6 Sr at 2.55 Å [OSr₆ octahedron]", "N": "6 Sr at 2.52 Å [NSr₆ octahedron]"}, "lowest_mixture_of_other_formulas": [{"formula": "Sr3GeO", "space_group": "Pnma", "share_of_atoms": 0.5, "formation_energy_eV_per_atom": -1.638, "structure_is_from": "the Materials Project"}, {"formula": "Sr2Ge", "space_group": "Pnma", "share_of_atoms": 0.18, "formation_energy_eV_per_atom": -0.665, "structure_is_from": "the Materials Project"}, {"formula": "Sr2N", "space_group": "R-3m", "share_of_atoms": 0.18, "formation_energy_eV_per_atom": -0.724, "structure_is_from": "the Materials Project"}, {"formula": "Sr3Ge2N2", "space_group": "P2_1/m", "share_of_atoms": 0.14, "formation_energy_eV_per_atom": -0.855, "structure_is_from": "the Materials Project"}], "energy_above_that_mixture_meV_per_atom": 6}, "notes_on_the_results": {"notes": ["The formation energy is relative to fcc Sr (ferromagnetic in r²SCAN+rVV10, unlike the real metal; the moments lower that metal by about 8 meV per Sr atom), diamond Ge, O₂ molecules and N₂ molecules.", "Another structure of this formula, one from Alexandria in space group P2_1/c, lies 2 meV per atom below the crystal, which counts as a tie, and has nearly the same volume.", "No lower state came from starting with parallel or opposed spins. The first, coarse run had moments, which died in the relaxation."]}, "run_times": {"relaxation_and_ground_state": ["The learned potential PET-MAD, first guess at the structure, which DFT may not use (10 atoms): 9 s on 4 vCPUs (AMD EPYC).", "r²SCAN+rVV10 single point, 6 runs (10 atoms): from 8 s (6×6×6 k-mesh, light settings) to 36 s (6×6×6 k-mesh, spin-polarised, light settings) on 4 vCPUs (AMD EPYC), summing to 92 s.", "r²SCAN+rVV10 single point, 2 runs (20 atoms, 108 k-points, spin-polarised, light settings): 13 to 14 s each on 16 vCPUs (AMD EPYC).", "r²SCAN+rVV10 relaxation, 2 runs (10 atoms, 5×5×5 k-mesh, spin-polarised, 5 steps): 12 to 14 s each on 16 vCPUs (AMD EPYC).", "r²SCAN+rVV10 single point with band energies (10 atoms, 6×6×6 k-mesh, bands at 47 k-points): 7 s on 16 vCPUs (AMD EPYC).", "Together these used 23 vCPU-minutes."]}}